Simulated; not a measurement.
{"material": "amorphous Be₂Y₂O₅ on 4H-SiC", "family": "amorphous insulators on GaN and silicon carbide", "design": {"channel": "4H-SiC", "host": "Y", "guest": "Be", "share": 0.5, "nitrogen": 0}, "what": "one periodic stack of amorphous Be₂Y₂O₅ and 4H-SiC(0001), with two interfaces", "formula": "Be24Y24C120H24O72Si120", "method": "Quenched from the melt with the learned potential PET-MAD, and partly relaxed in r²SCAN with the channel's inner planes held. The barriers use this stack's line-up, HSE06 edges for the channel, and dielectric-dependent PBE0 edges for the vibrating glass. The channel is two mirrored halves, whose backs are capped with hydrogen and face each other across a gap.", "check_against_measurements": {"summary": "Barriers for holes were compared with 18 photoemission values from three groups, mostly of simple oxides on GaN. A change of insulator within one group's values was 0.63 eV off, against 1.03 eV for predicting no change, but among the metal oxides alone it was hardly better than predicting no change. Barriers for electrons failed the same check (1.6 eV off, no better than no change), and oxynitrides, the interface's own dipole and the other properties are unchecked.", "properties": {"barrier for holes": {"bar": "missed, with an error in a change of 0.63 eV, where 0.5 was allowed and predicting no change gives 1.03", "least_change_taken_as_resolved": "0.65 eV"}}, "failed": {"barrier for electrons": "an error in a change of 1.63 eV, against a bar of 0.50 and 1.60 for predicting no change"}}, "known_limit": "Against 12 measured cases on GaN and SiC, ten of this method's conduction edges were within about 0.8 eV, as often high as low. MgO's was about 3 eV too low, and that of an oxide of Al and Ti 1.5 eV too high. So a change in the barrier for electrons between insulators was no better than predicting none.", "caveats": ["By our own rule, a cell is partly crystallised if its cations' strongest Bragg peak is over half a perfect crystal's. Glassy ones have 0.15 to 0.4 of it, and some lie between.", "The hybrid's gaps of these glasses can miss those of real films by about 2 eV either way. Silica's is 9.9 eV against a measured 8.9 (Afanas'ev and Stesmans, 2000), and MgO's barriers on GaN are 2.3 eV for holes and 0.1 for electrons, against a measured 1.2 and 2.8 (Supardan and colleagues, 2019)."], "quench_ps": 14.1, "partly_crystallised": false, "strongest_bragg_peak_of_the_cations": 0.161, "barriers_ev": {"electrons": 1.174, "holes": 2.267}, "r2scan_gap_at_one_k_point_ev": 3.123, "largest_force_left_ev_angstrom": 0.088, "structure_from_learned_potential": {"lattice_angstrom": [[9.228, 5.328, 0.0], [-9.228, 5.328, 0.0], [0.0, 0.0, 43.788]], "sites_fractional": [["Si", 0.0012, 0.5047, 0.6244], ["Si", 0.1666, 0.8337, 0.6259], ["Si", 0.0023, 0.999, 0.6266], ["Si", 0.1594, 0.3308, 0.6261], ["Si", 0.332, 0.6687, 0.6266], ["Si", 0.3345, 0.1723, 0.6247], ["Si", 0.5017, 0.5037, 0.625], ["Si", 0.6654, 0.8369, 0.6281], ["Si", 0.4988, 0.0021, 0.626], ["Si", 0.6635, 0.334, 0.6253], ["Si", 0.8359, 0.6714, 0.624], ["Si", 0.8294, 0.1718, 0.6285], ["C", 0.1681, 0.6703, 0.6106], ["C", 0.332, 0.0022, 0.6123], ["C", 0.1654, 0.1672, 0.6116], ["C", 0.331, 0.5001, 0.6127], ["C", 0.499, 0.8348, 0.6122], ["C", 0.5006, 0.3366, 0.6104], ["C", 0.6675, 0.6715, 0.6117], ["C", 0.8352, 0.0047, 0.6142], ["C", 0.6653, 0.1683, 0.6116], ["C", 0.8313, 0.5005, 0.6116], ["C", 0.0027, 0.8359, 0.6105], ["C", 0.9956, 0.3342, 0.6118], ["Si", 0.1673, 0.6675, 0.568], ["Si", 0.3328, 0.9999, 0.5685], ["Si", 0.1661, 0.1665, 0.5684], ["Si", 0.3327, 0.5001, 0.5688], ["Si", 0.4998, 0.8334, 0.5688], ["Si", 0.5002, 0.3338, 0.5678], ["Si", 0.6666, 0.6678, 0.5684], ["Si", 0.8336, 0.0012, 0.5695], ["Si", 0.6668, 0.1669, 0.5685], ["Si", 0.8326, 0.4996, 0.5682], ["Si", 0.0009, 0.8342, 0.5679], ["Si", 0.9987, 0.3327, 0.5685], ["C", 0.1667, 0.5, 0.5541], ["C", 0.3333, 0.8333, 0.5541], ["C", 0.1667, 1.0, 0.5541], ["C", 0.3333, 0.3333, 0.5541], ["C", 0.5, 0.6667, 0.5541], ["C", 0.5, 0.1667, 0.5541], ["C", 0.6667, 0.5, 0.5541], ["C", 0.8333, 0.8333, 0.5541], ["C", 0.6667, 1.0, 0.5541], ["C", 0.8333, 0.3333, 0.5541], ["C", 0.0, 0.6667, 0.5541], ["C", 0.0, 0.1667, 0.5541], ["Si", 0.1667, 0.5, 0.5108], ["Si", 0.3333, 0.8333, 0.5108], ["Si", 0.1667, 1.0, 0.5108], ["Si", 0.3333, 0.3333, 0.5108], ["Si", 0.5, 0.6667, 0.5108], ["Si", 0.5, 0.1667, 0.5108], ["Si", 0.6667, 0.5, 0.5108], ["Si", 0.8333, 0.8333, 0.5108], ["Si", 0.6667, 1.0, 0.5108], ["Si", 0.8333, 0.3333, 0.5108], ["Si", 0.0, 0.6667, 0.5108], ["Si", 0.0, 0.1667, 0.5108], ["C", 0.1667, 0.6667, 0.4964], ["C", 0.3333, 0.0, 0.4964], ["C", 0.1667, 0.1667, 0.4964], ["C", 0.3333, 0.5, 0.4964], ["C", 0.5, 0.8333, 0.4964], ["C", 0.5, 0.3333, 0.4964], ["C", 0.6667, 0.6667, 0.4964], ["C", 0.8333, 0.0, 0.4964], ["C", 0.6667, 0.1667, 0.4964], ["C", 0.8333, 0.5, 0.4964], ["C", 0.0, 0.8333, 0.4964], ["C", 0.0, 0.3333, 0.4964], ["Si", 0.1667, 0.6667, 0.4533], ["Si", 0.3333, 0.0, 0.4533], ["Si", 0.1667, 0.1667, 0.4533], ["Si", 0.3333, 0.5, 0.4533], ["Si", 0.5, 0.8333, 0.4533], ["Si", 0.5, 0.3333, 0.4533], ["Si", 0.6667, 0.6667, 0.4533], ["Si", 0.8333, 0.0, 0.4533], ["Si", 0.6667, 0.1667, 0.4533], ["Si", 0.8333, 0.5, 0.4533], ["Si", 0.0, 0.8333, 0.4533], ["Si", 0.0, 0.3333, 0.4533], ["C", 1.0, 0.5, 0.4391], ["C", 0.1667, 0.8333, 0.4391], ["C", 0.0, 0.0, 0.4391], ["C", 0.1667, 0.3333, 0.4391], ["C", 0.3333, 0.6667, 0.4391], ["C", 0.3333, 0.1667, 0.4391], ["C", 0.5, 0.5, 0.4391], ["C", 0.6667, 0.8333, 0.4391], ["C", 0.5, 1.0, 0.4391], ["C", 0.6667, 0.3333, 0.4391], ["C", 0.8333, 0.6667, 0.4391], ["C", 0.8333, 0.1667, 0.4391], ["Si", 1.0, 0.5, 0.3958], ["Si", 0.1667, 0.8333, 0.3958], ["Si", 0.0, 0.0, 0.3958], ["Si", 0.1667, 0.3333, 0.3958], ["Si", 0.3333, 0.6667, 0.3958], ["Si", 0.3333, 0.1667, 0.3958], ["Si", 0.5, 0.5, 0.3958], ["Si", 0.6667, 0.8333, 0.3958], ["Si", 0.5, 1.0, 0.3958], ["Si", 0.6667, 0.3333, 0.3958], ["Si", 0.8333, 0.6667, 0.3958], ["Si", 0.8333, 0.1667, 0.3958], ["C", 0.1667, 0.6667, 0.3814], ["C", 0.3333, 0.0, 0.3814], ["C", 0.1667, 0.1667, 0.3814], ["C", 0.3333, 0.5, 0.3814], ["C", 0.5, 0.8333, 0.3814], ["C", 0.5, 0.3333, 0.3814], ["C", 0.6667, 0.6667, 0.3814], ["C", 0.8333, 0.0, 0.3814], ["C", 0.6667, 0.1667, 0.3814], ["C", 0.8333, 0.5, 0.3814], ["C", 0.0, 0.8333, 0.3814], ["C", 0.0, 0.3333, 0.3814], ["H", 0.1667, 0.6667, 0.357], ["H", 0.3333, 0.0, 0.357], ["H", 0.1667, 0.1667, 0.357], ["H", 0.3333, 0.5, 0.357], ["H", 0.5, 0.8333, 0.357], ["H", 0.5, 0.3333, 0.357], ["H", 0.6667, 0.6667, 0.357], ["H", 0.8333, 0.0, 0.357], ["H", 0.6667, 0.1667, 0.357], ["H", 0.8333, 0.5, 0.357], ["H", 0.0, 0.8333, 0.357], ["H", 0.0, 0.3333, 0.357], ["Si", 0.0017, 0.504, 0.9999], ["Si", 0.1723, 0.8385, 0.9988], ["Si", 1.0, 0.002, 0.9983], ["Si", 0.1634, 0.3314, 0.0006], ["Si", 0.3327, 0.6674, 0.0004], ["Si", 0.336, 0.1684, 0.9999], ["Si", 0.5, 0.5061, 0.9998], ["Si", 0.6674, 0.8375, 0.0013], ["Si", 0.5018, 0.0051, 0.0017], ["Si", 0.6683, 0.3406, 0.9981], ["Si", 0.8363, 0.6759, 0.9985], ["Si", 0.8342, 0.1705, 0.0015], ["C", 0.1681, 0.6705, 0.014], ["C", 0.3351, 0.0032, 0.015], ["C", 0.1672, 0.1664, 0.0136], ["C", 0.3313, 0.4996, 0.0146], ["C", 0.4994, 0.8359, 0.0148], ["C", 0.5008, 0.3382, 0.0133], ["C", 0.6682, 0.6703, 0.0143], ["C", 0.8353, 0.0029, 0.0146], ["C", 0.6685, 0.1732, 0.0143], ["C", 0.8346, 0.5063, 0.0131], ["C", 0.0037, 0.838, 0.013], ["C", 0.0001, 0.3364, 0.0149], ["Si", 0.1669, 0.6675, 0.0573], ["Si", 0.3333, 0.0004, 0.0578], ["Si", 0.1666, 0.1662, 0.0572], ["Si", 0.3328, 0.4996, 0.0575], ["Si", 0.4997, 0.8337, 0.0578], ["Si", 0.5002, 0.3343, 0.057], ["Si", 0.6672, 0.6669, 0.0574], ["Si", 0.8339, 0.0002, 0.0577], ["Si", 0.667, 0.1683, 0.0575], ["Si", 0.8334, 0.5012, 0.0568], ["Si", 0.0007, 0.8342, 0.0568], ["Si", 0.0001, 0.3341, 0.0578], ["C", 0.1667, 0.5, 0.0718], ["C", 0.3333, 0.8333, 0.0718], ["C", 0.1667, 1.0, 0.0718], ["C", 0.3333, 0.3333, 0.0718], ["C", 0.5, 0.6667, 0.0718], ["C", 0.5, 0.1667, 0.0718], ["C", 0.6667, 0.5, 0.0718], ["C", 0.8333, 0.8333, 0.0718], ["C", 0.6667, 1.0, 0.0718], ["C", 0.8333, 0.3333, 0.0718], ["C", 0.0, 0.6667, 0.0718], ["C", 0.0, 0.1667, 0.0718], ["Si", 0.1667, 0.5, 0.115], ["Si", 0.3333, 0.8333, 0.115], ["Si", 0.1667, 1.0, 0.115], ["Si", 0.3333, 0.3333, 0.115], ["Si", 0.5, 0.6667, 0.115], ["Si", 0.5, 0.1667, 0.115], ["Si", 0.6667, 0.5, 0.115], ["Si", 0.8333, 0.8333, 0.115], ["Si", 0.6667, 1.0, 0.115], ["Si", 0.8333, 0.3333, 0.115], ["Si", 0.0, 0.6667, 0.115], ["Si", 0.0, 0.1667, 0.115], ["C", 0.1667, 0.6667, 0.1294], ["C", 0.3333, 0.0, 0.1294], ["C", 0.1667, 0.1667, 0.1294], ["C", 0.3333, 0.5, 0.1294], ["C", 0.5, 0.8333, 0.1294], ["C", 0.5, 0.3333, 0.1294], ["C", 0.6667, 0.6667, 0.1294], ["C", 0.8333, 0.0, 0.1294], ["C", 0.6667, 0.1667, 0.1294], ["C", 0.8333, 0.5, 0.1294], ["C", 0.0, 0.8333, 0.1294], ["C", 0.0, 0.3333, 0.1294], ["Si", 0.1667, 0.6667, 0.1725], ["Si", 0.3333, 0.0, 0.1725], ["Si", 0.1667, 0.1667, 0.1725], ["Si", 0.3333, 0.5, 0.1725], ["Si", 0.5, 0.8333, 0.1725], ["Si", 0.5, 0.3333, 0.1725], ["Si", 0.6667, 0.6667, 0.1725], ["Si", 0.8333, 0.0, 0.1725], ["Si", 0.6667, 0.1667, 0.1725], ["Si", 0.8333, 0.5, 0.1725], ["Si", 0.0, 0.8333, 0.1725], ["Si", 0.0, 0.3333, 0.1725], ["C", 1.0, 0.5, 0.1868], ["C", 0.1667, 0.8333, 0.1868], ["C", 0.0, 0.0, 0.1868], ["C", 0.1667, 0.3333, 0.1868], ["C", 0.3333, 0.6667, 0.1868], ["C", 0.3333, 0.1667, 0.1868], ["C", 0.5, 0.5, 0.1868], ["C", 0.6667, 0.8333, 0.1868], ["C", 0.5, 1.0, 0.1868], ["C", 0.6667, 0.3333, 0.1868], ["C", 0.8333, 0.6667, 0.1868], ["C", 0.8333, 0.1667, 0.1868], ["Si", 1.0, 0.5, 0.23], ["Si", 0.1667, 0.8333, 0.23], ["Si", 0.0, 0.0, 0.23], ["Si", 0.1667, 0.3333, 0.23], ["Si", 0.3333, 0.6667, 0.23], ["Si", 0.3333, 0.1667, 0.23], ["Si", 0.5, 0.5, 0.23], ["Si", 0.6667, 0.8333, 0.23], ["Si", 0.5, 1.0, 0.23], ["Si", 0.6667, 0.3333, 0.23], ["Si", 0.8333, 0.6667, 0.23], ["Si", 0.8333, 0.1667, 0.23], ["C", 0.1667, 0.6667, 0.2444], ["C", 0.3333, 0.0, 0.2444], ["C", 0.1667, 0.1667, 0.2444], ["C", 0.3333, 0.5, 0.2444], ["C", 0.5, 0.8333, 0.2444], ["C", 0.5, 0.3333, 0.2444], ["C", 0.6667, 0.6667, 0.2444], ["C", 0.8333, 0.0, 0.2444], ["C", 0.6667, 0.1667, 0.2444], ["C", 0.8333, 0.5, 0.2444], ["C", 0.0, 0.8333, 0.2444], ["C", 0.0, 0.3333, 0.2444], ["H", 0.1667, 0.6667, 0.2688], ["H", 0.3333, 0.0, 0.2688], ["H", 0.1667, 0.1667, 0.2688], ["H", 0.3333, 0.5, 0.2688], ["H", 0.5, 0.8333, 0.2688], ["H", 0.5, 0.3333, 0.2688], ["H", 0.6667, 0.6667, 0.2688], ["H", 0.8333, 0.0, 0.2688], ["H", 0.6667, 0.1667, 0.2688], ["H", 0.8333, 0.5, 0.2688], ["H", 0.0, 0.8333, 0.2688], ["H", 0.0, 0.3333, 0.2688], ["O", 0.8601, 0.6883, 0.6608], ["O", 0.8429, 0.9509, 0.748], ["O", 0.2019, 0.8611, 0.9618], ["O", 0.68, 0.7081, 0.7173], ["O", 0.7038, 0.086, 0.7772], ["O", 0.5777, 0.1021, 0.871], ["O", 0.0897, 0.9774, 0.8033], ["O", 0.8285, 0.158, 0.9638], ["O", 0.4957, 0.5248, 0.9622], ["Y", 0.6245, 0.0336, 0.8244], ["Be", 0.9933, 0.1608, 0.9476], ["O", 0.0196, 0.9821, 0.6643], ["Y", 0.4461, 0.8828, 0.898], ["O", 0.1875, 0.6927, 0.9079], ["O", 0.2875, 0.2066, 0.8904], ["Be", 0.0671, 0.5758, 0.8837], ["O", 0.3473, 0.1585, 0.9623], ["Be", 0.7722, 0.8495, 0.873], ["Y", 0.4353, 0.5804, 0.7074], ["O", 0.509, 0.0197, 0.9637], ["O", 0.3155, 0.6686, 0.664], ["O", 0.2768, 0.8576, 0.7572], ["Be", 0.1629, 0.6594, 0.6759], ["Y", 0.3949, 0.7341, 0.7742], ["Be", 0.0773, 0.8564, 0.8254], ["O", 0.4273, 0.7953, 0.8512], ["O", 0.5076, 0.3792, 0.7094], ["O", 0.2505, 0.2566, 0.7935], ["O", 0.2048, 0.3616, 0.7181], ["Be", 0.8437, 0.8005, 0.7347], ["O", 0.3627, 0.486, 0.901], ["Be", 0.5009, 0.6317, 0.8939], ["O", 0.67, 0.0148, 0.9192], ["Y", 0.0505, 0.0381, 0.8878], ["Be", 0.3057, 0.6394, 0.8449], ["O", 0.0081, 0.5071, 0.9628], ["O", 0.138, 0.309, 0.9633], ["O", 0.132, 0.3076, 0.6628], ["Be", 0.1035, 0.1311, 0.8094], ["O", 0.148, 0.5564, 0.7823], ["O", 0.1582, 0.5353, 0.858], ["O", 0.5101, 0.4935, 0.6624], ["Be", 0.4943, 0.3394, 0.6742], ["O", 0.8642, 0.4614, 0.7223], ["O", 0.0216, 0.8182, 0.9126], ["Y", 0.8283, 0.8552, 0.7968], ["O", 0.0066, 0.1936, 0.9125], ["O", 0.8038, 0.0053, 0.8565], ["O", 0.3992, 0.541, 0.7594], ["Be", 0.3472, 0.0142, 0.9495], ["O", 0.6588, 0.8392, 0.6647], ["Be", 0.5254, 0.7237, 0.8359], ["O", 0.9706, 0.7972, 0.7128], ["O", 0.3419, 0.6568, 0.9632], ["Y", 0.7249, 0.2744, 0.7541], ["O", 0.9987, 0.7061, 0.809], ["Y", 0.3859, 0.1122, 0.8596], ["Y", 0.0409, 0.6658, 0.7498], ["Be", 0.4471, 0.2544, 0.7315], ["O", 0.9524, 0.1218, 0.7971], ["O", 0.8148, 0.8708, 0.9112], ["O", 0.808, 0.1848, 0.6667], ["O", 0.1546, 0.9053, 0.8573], ["Y", 0.286, 0.3714, 0.8571], ["Y", 0.4457, 0.3459, 0.9278], ["Be", 0.8559, 0.1032, 0.7661], ["O", 0.7023, 0.6099, 0.8097], ["O", 0.5264, 0.7403, 0.9183], ["O", 0.8679, 0.2581, 0.838], ["O", 0.847, 0.6978, 0.9607], ["Be", 0.9278, 0.1478, 0.8337], ["O", 0.1626, 0.6388, 0.7113], ["Be", 0.6675, 0.071, 0.9506], ["Y", 0.3627, 0.9191, 0.7082], ["Y", 0.4891, 0.4416, 0.7929], ["O", 0.6102, 0.1182, 0.7134], ["O", 0.5086, 0.2757, 0.7641], ["O", 0.8528, 0.7089, 0.7628], ["Y", 0.0073, 0.3804, 0.6991], ["O", 0.6499, 0.8274, 0.9643], ["Be", 0.9101, 0.8383, 0.9364], ["O", 0.0181, 0.5227, 0.6614], ["Be", 0.9993, 0.823, 0.6778], ["O", 0.607, 0.6979, 0.8658], ["Be", 0.6868, 0.8749, 0.9277], ["O", 0.8242, 0.4571, 0.7873], ["O", 0.1587, 0.8187, 0.6648], ["Be", 0.4966, 0.6791, 0.9521], ["O", 0.6481, 0.461, 0.9035], ["Y", 0.8445, 0.5208, 0.9308], ["O", 0.6423, 0.3236, 0.6639], ["O", 0.3085, 0.1048, 0.7252], ["Be", 0.1721, 0.8259, 0.923], ["Be", 0.6416, 0.1642, 0.6785], ["O", 0.4306, 0.0512, 0.8143], ["O", 0.9454, 0.6049, 0.8686], ["Be", 0.8332, 0.6089, 0.7918], ["Y", 0.3022, 0.0587, 0.7779], ["O", 0.3257, 0.9809, 0.9144], ["Y", 0.9889, 0.4972, 0.8222], ["O", 0.6696, 0.3532, 0.9607], ["O", 0.5054, 0.0187, 0.6632], ["O", 0.9584, 0.4255, 0.904], ["Y", 0.7098, 0.5575, 0.8581], ["O", 0.6012, 0.8202, 0.8064], ["O", 0.8852, 0.8106, 0.8582], ["O", 0.3488, 0.1975, 0.6623], ["O", 0.9864, 0.0051, 0.9602], ["O", 0.4801, 0.3595, 0.8415], ["Y", 0.8204, 0.196, 0.8879], ["Y", 0.6964, 0.9402, 0.709], ["Y", 0.1546, 0.363, 0.766], ["Y", 0.1613, 0.4826, 0.9299], ["O", 0.4761, 0.8026, 0.7255], ["O", 0.3823, 0.5698, 0.8255], ["Y", 0.1769, 0.1656, 0.6943], ["Be", 0.0061, 0.7762, 0.8743], ["O", 0.9303, 0.245, 0.7432], ["Y", 0.748, 0.5576, 0.7001], ["O", 0.0853, 0.1742, 0.845]]}, "structure_after_r2scan": {"lattice_angstrom": [[9.228, 5.328, 0.0], [-9.228, 5.328, 0.0], [0.0, 0.0, 43.788]], "sites_fractional": [["Si", 0.0004, 0.5014, 0.6244], ["Si", 0.1654, 0.8307, 0.6258], ["Si", 0.0013, 0.9959, 0.6268], ["Si", 0.1593, 0.3277, 0.6262], ["Si", 0.3314, 0.6671, 0.6266], ["Si", 0.3344, 0.1697, 0.6244], ["Si", 0.5012, 0.5009, 0.6252], ["Si", 0.6647, 0.8341, 0.6282], ["Si", 0.4979, 0.9993, 0.6259], ["Si", 0.6636, 0.3314, 0.6252], ["Si", 0.8349, 0.6687, 0.6241], ["Si", 0.8291, 0.1684, 0.6281], ["C", 0.1668, 0.6673, 0.6106], ["C", 0.3312, 0.9995, 0.6122], ["C", 0.1649, 0.1645, 0.6116], ["C", 0.3308, 0.4982, 0.613], ["C", 0.4988, 0.833, 0.6122], ["C", 0.5005, 0.3346, 0.6103], ["C", 0.6666, 0.6689, 0.6119], ["C", 0.8345, 0.0019, 0.6142], ["C", 0.6648, 0.1659, 0.6115], ["C", 0.831, 0.4984, 0.6116], ["C", 0.0016, 0.8335, 0.6106], ["C", 0.9958, 0.3319, 0.6117], ["Si", 0.167, 0.6671, 0.5681], ["Si", 0.3326, 0.9994, 0.5685], ["Si", 0.1659, 0.1659, 0.5684], ["Si", 0.3327, 0.4996, 0.569], ["Si", 0.4998, 0.833, 0.5689], ["Si", 0.5003, 0.3336, 0.5678], ["Si", 0.6664, 0.6674, 0.5686], ["Si", 0.8336, 0.0006, 0.5696], ["Si", 0.6667, 0.1665, 0.5685], ["Si", 0.8325, 0.4991, 0.5682], ["Si", 0.0007, 0.8337, 0.568], ["Si", 0.9988, 0.3324, 0.5686], ["C", 0.1667, 0.5, 0.5541], ["C", 0.3333, 0.8333, 0.5541], ["C", 0.1667, 1.0, 0.5541], ["C", 0.3333, 0.3333, 0.5541], ["C", 0.5, 0.6667, 0.5541], ["C", 0.5, 0.1667, 0.5541], ["C", 0.6667, 0.5, 0.5541], ["C", 0.8333, 0.8333, 0.5541], ["C", 0.6667, 1.0, 0.5541], ["C", 0.8333, 0.3333, 0.5541], ["C", 0.0, 0.6667, 0.5541], ["C", 0.0, 0.1667, 0.5541], ["Si", 0.1667, 0.5, 0.5108], ["Si", 0.3333, 0.8333, 0.5108], ["Si", 0.1667, 1.0, 0.5108], ["Si", 0.3333, 0.3333, 0.5108], ["Si", 0.5, 0.6667, 0.5108], ["Si", 0.5, 0.1667, 0.5108], ["Si", 0.6667, 0.5, 0.5108], ["Si", 0.8333, 0.8333, 0.5108], ["Si", 0.6667, 1.0, 0.5108], ["Si", 0.8333, 0.3333, 0.5108], ["Si", 0.0, 0.6667, 0.5108], ["Si", 0.0, 0.1667, 0.5108], ["C", 0.1667, 0.6667, 0.4964], ["C", 0.3333, 0.0, 0.4964], ["C", 0.1667, 0.1667, 0.4964], ["C", 0.3333, 0.5, 0.4964], ["C", 0.5, 0.8333, 0.4964], ["C", 0.5, 0.3333, 0.4964], ["C", 0.6667, 0.6667, 0.4964], ["C", 0.8333, 0.0, 0.4964], ["C", 0.6667, 0.1667, 0.4964], ["C", 0.8333, 0.5, 0.4964], ["C", 0.0, 0.8333, 0.4964], ["C", 0.0, 0.3333, 0.4964], ["Si", 0.1667, 0.6667, 0.4533], ["Si", 0.3333, 0.0, 0.4533], ["Si", 0.1667, 0.1667, 0.4533], ["Si", 0.3333, 0.5, 0.4533], ["Si", 0.5, 0.8333, 0.4533], ["Si", 0.5, 0.3333, 0.4533], ["Si", 0.6667, 0.6667, 0.4533], ["Si", 0.8333, 0.0, 0.4533], ["Si", 0.6667, 0.1667, 0.4533], ["Si", 0.8333, 0.5, 0.4533], ["Si", 0.0, 0.8333, 0.4533], ["Si", 0.0, 0.3333, 0.4533], ["C", 1.0, 0.5, 0.4391], ["C", 0.1667, 0.8333, 0.4391], ["C", 0.0, 0.0, 0.4391], ["C", 0.1667, 0.3333, 0.4391], ["C", 0.3333, 0.6667, 0.4391], ["C", 0.3333, 0.1667, 0.4391], ["C", 0.5, 0.5, 0.4391], ["C", 0.6667, 0.8333, 0.4391], ["C", 0.5, 1.0, 0.4391], ["C", 0.6667, 0.3333, 0.4391], ["C", 0.8333, 0.6667, 0.4391], ["C", 0.8333, 0.1667, 0.4391], ["Si", 1.0, 0.5, 0.3958], ["Si", 0.1667, 0.8333, 0.3958], ["Si", 0.0, 0.0, 0.3958], ["Si", 0.1667, 0.3333, 0.3958], ["Si", 0.3333, 0.6667, 0.3958], ["Si", 0.3333, 0.1667, 0.3958], ["Si", 0.5, 0.5, 0.3958], ["Si", 0.6667, 0.8333, 0.3958], ["Si", 0.5, 1.0, 0.3958], ["Si", 0.6667, 0.3333, 0.3958], ["Si", 0.8333, 0.6667, 0.3958], ["Si", 0.8333, 0.1667, 0.3958], ["C", 0.1667, 0.6667, 0.3814], ["C", 0.3333, 0.0, 0.3814], ["C", 0.1667, 0.1667, 0.3814], ["C", 0.3333, 0.5, 0.3814], ["C", 0.5, 0.8333, 0.3814], ["C", 0.5, 0.3333, 0.3814], ["C", 0.6667, 0.6667, 0.3814], ["C", 0.8333, 0.0, 0.3814], ["C", 0.6667, 0.1667, 0.3814], ["C", 0.8333, 0.5, 0.3814], ["C", 0.0, 0.8333, 0.3814], ["C", 0.0, 0.3333, 0.3814], ["H", 0.1667, 0.6667, 0.357], ["H", 0.3333, 0.0, 0.357], ["H", 0.1667, 0.1667, 0.357], ["H", 0.3333, 0.5, 0.357], ["H", 0.5, 0.8333, 0.357], ["H", 0.5, 0.3333, 0.357], ["H", 0.6667, 0.6667, 0.357], ["H", 0.8333, 0.0, 0.357], ["H", 0.6667, 0.1667, 0.357], ["H", 0.8333, 0.5, 0.357], ["H", 0.0, 0.8333, 0.357], ["H", 0.0, 0.3333, 0.357], ["Si", 0.0019, 0.5008, 0.0], ["Si", 0.172, 0.8348, 0.9989], ["Si", 0.9994, 0.9983, 0.9985], ["Si", 0.1629, 0.3276, 0.0006], ["Si", 0.3326, 0.6642, 0.0004], ["Si", 0.3353, 0.1643, 0.9998], ["Si", 0.4994, 0.5021, 0.9999], ["Si", 0.6668, 0.8337, 0.0013], ["Si", 0.5015, 0.0016, 0.0016], ["Si", 0.6677, 0.3367, 0.9981], ["Si", 0.8361, 0.6721, 0.9986], ["Si", 0.8338, 0.1668, 0.0013], ["C", 0.168, 0.6675, 0.014], ["C", 0.3349, 0.9999, 0.015], ["C", 0.1671, 0.1633, 0.0136], ["C", 0.3308, 0.4966, 0.0145], ["C", 0.4994, 0.8331, 0.0148], ["C", 0.5002, 0.3347, 0.0132], ["C", 0.6681, 0.6671, 0.0142], ["C", 0.8348, 0.9998, 0.0145], ["C", 0.6682, 0.17, 0.0142], ["C", 0.8345, 0.503, 0.013], ["C", 0.0035, 0.835, 0.013], ["C", 0.9997, 0.3333, 0.0148], ["Si", 0.167, 0.667, 0.0572], ["Si", 0.3333, 0.9997, 0.0577], ["Si", 0.1666, 0.1656, 0.0571], ["Si", 0.3325, 0.4989, 0.0575], ["Si", 0.4994, 0.8331, 0.0577], ["Si", 0.5, 0.3336, 0.057], ["Si", 0.6671, 0.6663, 0.0574], ["Si", 0.8338, 0.9996, 0.0576], ["Si", 0.6671, 0.1677, 0.0574], ["Si", 0.8332, 0.5006, 0.0568], ["Si", 0.0008, 0.8337, 0.0568], ["Si", 0.9998, 0.3333, 0.0577], ["C", 0.1667, 0.5, 0.0718], ["C", 0.3333, 0.8333, 0.0718], ["C", 0.1667, 1.0, 0.0718], ["C", 0.3333, 0.3333, 0.0718], ["C", 0.5, 0.6667, 0.0718], ["C", 0.5, 0.1667, 0.0718], ["C", 0.6667, 0.5, 0.0718], ["C", 0.8333, 0.8333, 0.0718], ["C", 0.6667, 1.0, 0.0718], ["C", 0.8333, 0.3333, 0.0718], ["C", 0.0, 0.6667, 0.0718], ["C", 0.0, 0.1667, 0.0718], ["Si", 0.1667, 0.5, 0.115], ["Si", 0.3333, 0.8333, 0.115], ["Si", 0.1667, 1.0, 0.115], ["Si", 0.3333, 0.3333, 0.115], ["Si", 0.5, 0.6667, 0.115], ["Si", 0.5, 0.1667, 0.115], ["Si", 0.6667, 0.5, 0.115], ["Si", 0.8333, 0.8333, 0.115], ["Si", 0.6667, 1.0, 0.115], ["Si", 0.8333, 0.3333, 0.115], ["Si", 0.0, 0.6667, 0.115], ["Si", 0.0, 0.1667, 0.115], ["C", 0.1667, 0.6667, 0.1294], ["C", 0.3333, 0.0, 0.1294], ["C", 0.1667, 0.1667, 0.1294], ["C", 0.3333, 0.5, 0.1294], ["C", 0.5, 0.8333, 0.1294], ["C", 0.5, 0.3333, 0.1294], ["C", 0.6667, 0.6667, 0.1294], ["C", 0.8333, 0.0, 0.1294], ["C", 0.6667, 0.1667, 0.1294], ["C", 0.8333, 0.5, 0.1294], ["C", 0.0, 0.8333, 0.1294], ["C", 0.0, 0.3333, 0.1294], ["Si", 0.1667, 0.6667, 0.1725], ["Si", 0.3333, 0.0, 0.1725], ["Si", 0.1667, 0.1667, 0.1725], ["Si", 0.3333, 0.5, 0.1725], ["Si", 0.5, 0.8333, 0.1725], ["Si", 0.5, 0.3333, 0.1725], ["Si", 0.6667, 0.6667, 0.1725], ["Si", 0.8333, 0.0, 0.1725], ["Si", 0.6667, 0.1667, 0.1725], ["Si", 0.8333, 0.5, 0.1725], ["Si", 0.0, 0.8333, 0.1725], ["Si", 0.0, 0.3333, 0.1725], ["C", 1.0, 0.5, 0.1868], ["C", 0.1667, 0.8333, 0.1868], ["C", 0.0, 0.0, 0.1868], ["C", 0.1667, 0.3333, 0.1868], ["C", 0.3333, 0.6667, 0.1868], ["C", 0.3333, 0.1667, 0.1868], ["C", 0.5, 0.5, 0.1868], ["C", 0.6667, 0.8333, 0.1868], ["C", 0.5, 1.0, 0.1868], ["C", 0.6667, 0.3333, 0.1868], ["C", 0.8333, 0.6667, 0.1868], ["C", 0.8333, 0.1667, 0.1868], ["Si", 1.0, 0.5, 0.23], ["Si", 0.1667, 0.8333, 0.23], ["Si", 0.0, 0.0, 0.23], ["Si", 0.1667, 0.3333, 0.23], ["Si", 0.3333, 0.6667, 0.23], ["Si", 0.3333, 0.1667, 0.23], ["Si", 0.5, 0.5, 0.23], ["Si", 0.6667, 0.8333, 0.23], ["Si", 0.5, 1.0, 0.23], ["Si", 0.6667, 0.3333, 0.23], ["Si", 0.8333, 0.6667, 0.23], ["Si", 0.8333, 0.1667, 0.23], ["C", 0.1667, 0.6667, 0.2444], ["C", 0.3333, 0.0, 0.2444], ["C", 0.1667, 0.1667, 0.2444], ["C", 0.3333, 0.5, 0.2444], ["C", 0.5, 0.8333, 0.2444], ["C", 0.5, 0.3333, 0.2444], ["C", 0.6667, 0.6667, 0.2444], ["C", 0.8333, 0.0, 0.2444], ["C", 0.6667, 0.1667, 0.2444], ["C", 0.8333, 0.5, 0.2444], ["C", 0.0, 0.8333, 0.2444], ["C", 0.0, 0.3333, 0.2444], ["H", 0.1667, 0.6667, 0.2688], ["H", 0.3333, 0.0, 0.2688], ["H", 0.1667, 0.1667, 0.2688], ["H", 0.3333, 0.5, 0.2688], ["H", 0.5, 0.8333, 0.2688], ["H", 0.5, 0.3333, 0.2688], ["H", 0.6667, 0.6667, 0.2688], ["H", 0.8333, 0.0, 0.2688], ["H", 0.6667, 0.1667, 0.2688], ["H", 0.8333, 0.5, 0.2688], ["H", 0.0, 0.8333, 0.2688], ["H", 0.0, 0.3333, 0.2688], ["O", 0.8585, 0.6837, 0.6609], ["O", 0.8431, 0.9328, 0.7487], ["O", 0.202, 0.8549, 0.9618], ["O", 0.6828, 0.6919, 0.7172], ["O", 0.706, 0.0695, 0.7769], ["O", 0.5777, 0.0862, 0.871], ["O", 0.0921, 0.9616, 0.8032], ["O", 0.8271, 0.1517, 0.9635], ["O", 0.4948, 0.5185, 0.9622], ["Y", 0.627, 0.0203, 0.8244], ["Be", 0.9962, 0.1526, 0.9475], ["O", 0.0187, 0.9774, 0.6646], ["Y", 0.4446, 0.87, 0.8984], ["O", 0.1856, 0.6823, 0.908], ["O", 0.2894, 0.1944, 0.8905], ["Be", 0.0652, 0.5616, 0.8838], ["O", 0.3458, 0.1511, 0.9623], ["Be", 0.7722, 0.8359, 0.8732], ["Y", 0.4417, 0.5661, 0.708], ["O", 0.5089, 0.0143, 0.9635], ["O", 0.3136, 0.6694, 0.6639], ["O", 0.28, 0.8424, 0.7573], ["Be", 0.1591, 0.653, 0.6754], ["Y", 0.396, 0.7184, 0.7745], ["Be", 0.0817, 0.8409, 0.825], ["O", 0.4261, 0.7799, 0.8516], ["O", 0.5083, 0.3672, 0.7094], ["O", 0.2515, 0.2393, 0.7928], ["O", 0.2086, 0.3537, 0.718], ["Be", 0.8433, 0.783, 0.7349], ["O", 0.3643, 0.475, 0.901], ["Be", 0.5032, 0.6199, 0.8941], ["O", 0.6692, 0.0028, 0.9193], ["Y", 0.0522, 0.0255, 0.8879], ["Be", 0.3048, 0.624, 0.8455], ["O", 0.0091, 0.5025, 0.9629], ["O", 0.1378, 0.3028, 0.9632], ["O", 0.1326, 0.3015, 0.6629], ["Be", 0.1056, 0.1155, 0.8092], ["O", 0.1472, 0.5391, 0.7819], ["O", 0.1572, 0.5208, 0.8586], ["O", 0.5106, 0.4878, 0.6627], ["Be", 0.4962, 0.3334, 0.6739], ["O", 0.8671, 0.4472, 0.7228], ["O", 0.0215, 0.8077, 0.9127], ["Y", 0.8299, 0.8391, 0.7974], ["O", 0.0085, 0.1816, 0.9123], ["O", 0.8055, 0.9916, 0.8567], ["O", 0.4017, 0.5254, 0.76], ["Be", 0.3466, 0.0063, 0.9497], ["O", 0.6588, 0.8361, 0.665], ["Be", 0.5245, 0.7093, 0.8363], ["O", 0.9711, 0.7841, 0.7128], ["O", 0.3423, 0.6522, 0.963], ["Y", 0.7275, 0.2584, 0.754], ["O", 0.0008, 0.6903, 0.8087], ["Y", 0.3869, 0.0987, 0.8594], ["Y", 0.0432, 0.6554, 0.75], ["Be", 0.4493, 0.2382, 0.7307], ["O", 0.9536, 0.105, 0.7973], ["O", 0.8142, 0.8593, 0.9113], ["O", 0.8086, 0.1798, 0.6663], ["O", 0.1548, 0.8905, 0.8572], ["Y", 0.2875, 0.3572, 0.8578], ["Y", 0.4474, 0.3377, 0.9283], ["Be", 0.8579, 0.0856, 0.7661], ["O", 0.7028, 0.5955, 0.8097], ["O", 0.527, 0.7288, 0.9181], ["O", 0.8697, 0.2433, 0.8381], ["O", 0.8469, 0.6905, 0.9608], ["Be", 0.9293, 0.1324, 0.8338], ["O", 0.1639, 0.6368, 0.7107], ["Be", 0.6666, 0.06, 0.9506], ["Y", 0.3603, 0.8969, 0.7072], ["Y", 0.4912, 0.4238, 0.7928], ["O", 0.6155, 0.1032, 0.7134], ["O", 0.5107, 0.2588, 0.7634], ["O", 0.8536, 0.6922, 0.7629], ["Y", 0.0089, 0.3695, 0.6985], ["O", 0.6488, 0.8214, 0.9642], ["Be", 0.9095, 0.8282, 0.9365], ["O", 0.0153, 0.5153, 0.6616], ["Be", 0.9986, 0.8159, 0.6778], ["O", 0.6077, 0.6849, 0.8659], ["Be", 0.6863, 0.8641, 0.9278], ["O", 0.8198, 0.438, 0.7883], ["O", 0.1552, 0.8128, 0.6645], ["Be", 0.4961, 0.6712, 0.9522], ["O", 0.6488, 0.452, 0.9033], ["Y", 0.845, 0.5126, 0.9313], ["O", 0.6442, 0.3214, 0.6638], ["O", 0.3094, 0.0899, 0.7243], ["Be", 0.1721, 0.8165, 0.9232], ["Be", 0.6436, 0.1501, 0.6786], ["O", 0.4324, 0.0375, 0.8141], ["O", 0.9459, 0.592, 0.8683], ["Be", 0.8322, 0.5911, 0.7919], ["Y", 0.3047, 0.044, 0.7771], ["O", 0.3262, 0.971, 0.9144], ["Y", 0.9898, 0.4821, 0.8221], ["O", 0.6684, 0.3477, 0.9607], ["O", 0.5039, 0.0138, 0.6632], ["O", 0.9569, 0.4137, 0.9043], ["Y", 0.7119, 0.5459, 0.8579], ["O", 0.6014, 0.805, 0.8068], ["O", 0.8849, 0.7964, 0.8585], ["O", 0.3501, 0.1938, 0.6619], ["O", 0.9868, 0.9994, 0.9602], ["O", 0.4802, 0.3442, 0.8413], ["Y", 0.8216, 0.1831, 0.8881], ["Y", 0.6983, 0.9268, 0.71], ["Y", 0.1566, 0.3475, 0.7657], ["Y", 0.1615, 0.4755, 0.9304], ["O", 0.4776, 0.7858, 0.7258], ["O", 0.3813, 0.5554, 0.826], ["Y", 0.1808, 0.1575, 0.6941], ["Be", 0.0063, 0.7628, 0.8741], ["O", 0.9326, 0.2256, 0.7424], ["Y", 0.7528, 0.5427, 0.6991], ["O", 0.088, 0.1596, 0.8448]]}, "definitions": "The barrier for holes is the channel's valence edge less the insulator's, and that for electrons is the insulator's conduction edge less the channel's. By our own rule, the glass's valence edge passes over one filled level for every 20 anions, which in oxides usually puts it 0.2 to 0.7 eV under the highest, and with nitrogen can put it further. Its conduction edge passes over up to as many empty levels that are spread over fewer than ten atoms.", "run_times": ["r²SCAN and HSE06 on the channel's crystal (8 atoms): 8 s on 16 vCPUs (Intel Xeon).", "melt, quench and vibrations of the glass with PET-MAD, 6 runs (117 atoms): 1,626 to 2,444 s each on 4 vCPUs (AMD EPYC).", "r²SCAN relaxation of the glass in the DFT code, 6 runs (117 atoms): 111 to 686 s each on 16 vCPUs (AMD EPYC, Intel Xeon).", "levels of the glass in the DFT code, once with HSE06 and twice with dielectric-dependent PBE0, 6 runs (117 atoms): 167 to 436 s each on 16 vCPUs (AMD EPYC, Intel Xeon).", "melt and quench of the insulator on the channel with PET-MAD, 10 runs (288 atoms): 815 to 1,579 s each on 16 vCPUs (AMD EPYC, Intel Xeon).", "r²SCAN relaxation of the stack in the DFT code, 10 runs (384 atoms): 154 to 683 s each on 16 vCPUs (AMD EPYC, Intel Xeon)."]}